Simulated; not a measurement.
{"formula": "Ag2Au3Ga2", "space_group": "C2/m", "property": "surface energy and work function", "of": {"face": "(1 0 1)", "termination": "Ga, with AgAu at 0.14 Å beneath it as cut"}, "method": {"name": "r²SCAN on a slab", "program": "dft", "known_error": "In our r²SCAN tests, work functions were 0.2 eV too low on average and up to 0.7 (37 faces of 16 crystals), and five elements' mean surface energies within 21% of measurement; compounds' are untested."}, "notes": ["The surface stress is rough: in our test on one face of a metal, it went from 0.8 to 1.9 N/m with the mesh and the thickness.", "The cut breaks 15.1 Ag–Au (2.95 to 3.08 Å), 11.3 Au–Ga (2.55 to 2.66 Å), 3.8 Ag–Ag (3.06 Å), 3.8 Ag–Ga (2.82 Å) and 3.8 Au–Au (2.84 Å) bonds per nm², for the two new faces together.", "The slab is bare and stoichiometric. A learned potential (PET-OMat) chose its cut and starting positions, from which r²SCAN relaxed it. A reconstruction may have been missed, and no other thickness was tried.", "The values leave out spin–orbit coupling."], "values": {"surface_energy_J_per_m2": 0.9, "work_function_eV": 4.7, "tensile_surface_stress_averaged_over_directions_N_per_m": 2.4, "outer_atoms_move_out_from_slab_middle_A": {"Ga": 0.0}}, "structure": {"cell": {"a": 12.395, "b": 3.106, "c": 7.19, "beta": 118.27}, "sites": [["Ag", "4i", 0.3567, 0, 0.1735], ["Au", "2a", 0, 0, 0], ["Au", "4i", 0.0945, 0, 0.4452], ["Ga", "4i", 0.3128, 0, 0.7516]], "relaxed_in": "r²SCAN", "starting_structure": "a calculated one from the Alexandria database", "slab": {"atoms": 35, "thickness_A": 11.5, "surface_cell": {"a": 3.11, "b": 17.02, "gamma": 90.0}}}, "ground_state": {"method": "r²SCAN", "program": "dft", "energy_above_hull_meV_per_atom": 50, "magnetic_order": "none"}, "run_times": {"this_property": ["The learned potential PET-OMat, first guess at the structure, which DFT may not use (7 atoms): 7 s on 4 vCPUs (AMD EPYC).", "The learned potential PET-OMat, screening and relaxations of candidate slabs, 3 runs (at most 112 atoms): from 60 s (1 face) to 6.4 min (17 faces) on 16 vCPUs (AMD EPYC), summing to 8.5 min.", "r²SCAN relaxation in a fixed cell, 3 runs (35 atoms, cell with vacuum): from 77 s (30 k-points, 5 steps) to 89 s (36 k-points, 7 steps) on 16 vCPUs, summing to 4.2 min.", "r²SCAN single point, 6 runs: from 19 s (7 atoms, 2,088 k-points) to 2.2 min (35 atoms, 72 k-points, cell with vacuum) on 16 vCPUs, summing to 8.4 min.", "Together these used 5.6 vCPU-hours.", "These runs were for 3 cuts of its faces together."]}}